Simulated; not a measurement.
{"formula": "Pd3SnTe", "space_group": "Pmmn", "property": "orbital make-up of the electronic states", "method": {"name": "r²SCAN+rVV10, with Löwdin's projections of the states", "program": "our DFT code", "known_error": "In our tests on 61 crystals, our DFT code and VASP agreed within 0.05 eV on a centre and 1 point on a share nine times in ten, but another choice of orbitals often changes a share by 10 to 60% of itself, and typically moves a centre by 0.1 eV, or by 0.3 for an early metal's d and 0.7 for a metal's p."}, "notes": ["Our DFT code projects the states on free atoms' orbitals, made orthogonal by Löwdin's method, and our own script averages over energy, so counts and shares are approximate.", "A shell's centre is the mean energy of the middle 80% of its filled states, over all its element's atoms, and its marks are the means around their 10% and 90% points. Its count includes its share of the bonds, so a formally empty shell has one too.", "Energies are from the Fermi level, and states are counted down to −12 eV, or −17 for Sn 5s, Sn 5p, Te 5s and Te 5p. A shell may have gaps between its marks, so its centre is a mean and needn't be a level. Weight in a distant band can pull a mark far out, and the centre too.", "Densities of states are of both spins, and are converged to about 5%, except beside narrow peaks and in dips. Those at the Fermi level are averaged over about 0.1 eV, so beside a steep edge they take in its tail.", "The rest of the states lies in shells that aren't named, such as most elements' outer s, or in no orbital, as between the atoms. Most metals' empty p shells aren't projected on, so their neighbours' counts and shares take in part of that weight.", "These states are calculated without spin–orbit coupling, which would split Sn 5p and Te 5p."], "values": {"filled_shells": {"Pd 4d": {"electrons_per_atom": 9.3, "centre_eV": -3.04, "lower_mark_eV": -5.0, "upper_mark_eV": -1.4}, "Sn 5s": {"electrons_per_atom": 1.4, "centre_eV": -7.74, "lower_mark_eV": -9.8, "upper_mark_eV": -1.3}, "Sn 5p": {"electrons_per_atom": 2.5, "centre_eV": -3.82, "lower_mark_eV": -6.5, "upper_mark_eV": -0.6}, "Te 5s": {"electrons_per_atom": 1.8, "centre_eV": -11.92, "lower_mark_eV": -13.3, "upper_mark_eV": -5.1}, "Te 5p": {"electrons_per_atom": 4.1, "centre_eV": -3.99, "lower_mark_eV": -6.3, "upper_mark_eV": -0.8}}, "states_at_the_fermi_level_per_eV_per_atom": 0.4, "mean_states_per_eV_per_atom_in_ranges_from_the_fermi_level": {"−1.5 to 0 eV": 0.63, "−0.3 to 0 eV": 0.43, "0 to 0.3 eV": 0.32, "0 to 1.5 eV": 0.37}, "shares_at_the_fermi_level_percent": {"Pd 4d": 37, "Te 5p": 20, "Sn 5p": 20, "Sn 5s": 11, "Te 5s": 1, "the rest": 11}, "states_at_the_fermi_level_per_eV_per_atom_of_its_element": {"Pd 4d": 0.25, "Sn 5s": 0.22, "Sn 5p": 0.39, "Te 5s": 0.015, "Te 5p": 0.4}}, "structure": {"origin_choice": 2, "cell": {"a": 3.399, "b": 3.56, "c": 15.604}, "sites": [["Pd", "2a", 0.25, 0.25, 0.0476], ["Pd", "2a", 0.25, 0.25, 0.2252], ["Pd", "2a", 0.25, 0.25, 0.6792], ["Sn", "2a", 0.25, 0.25, 0.8673], ["Te", "2a", 0.25, 0.25, 0.3953]], "relaxed_in": "r²SCAN+rVV10", "starting_structure": "a calculated one from the Alexandria database"}, "ground_state": {"method": "r²SCAN+rVV10", "program": "our DFT code", "energy_above_hull_meV_per_atom": 76, "magnetic_order": "none"}, "notes_on_the_results": {"notes": ["Within 1.5 eV of the Fermi level the density of states, per eV and atom and averaged over about 0.1 eV, is highest (1.45) at the lower end of that range. Within 1.5 eV of the Fermi level it is lowest (0.31) at +0.20 eV.", "The remaining notes are on the crystal's structure and ground state.", "The crystal's relaxation began in space group P2_1/m with 10 atoms in the primitive cell, and ended within 0.03 Å of the higher symmetry of space group Pmmn."]}, "run_times": {"this_property": ["Our DFT code, r²SCAN+rVV10 single point with density of states (10 atoms, 330 k-points, 1,710-point k-mesh for the density of states): 66 s on 16 vCPUs (Intel Xeon)."]}}